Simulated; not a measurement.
{"formula": "Nb4Co5As5", "space_group": "I-4", "property": "large polarons", "method": {"name": "r²SCAN, by Fröhlich's model and Feynman's solution of it, from the band masses, the Born charges and the vibrations at Γ", "program": "dft", "known_error": "In our tests on six simple semiconductors and halides, the electrons' coupling lay within 20% of the value that follows from measurements in five (listed by Devreese, arXiv:cond-mat/0004497) and was half of it in CuCl (whose measured phonon we took from memory), and holes, edges of d or f bands and compounds of Pb, Bi or Po weren't tested."}, "notes": ["Spin–orbit coupling is left out. Where an edge is made of the levels of As, other than s levels, it can change that carrier's mass severalfold, and the other values change with the mass.", "Masses are in electron masses, at the polar phonons' energy from each band edge, and α is the Fröhlich coupling. The model leaves out short-range forces, which can trap a carrier whatever its α.", "Here k is in the reciprocal vectors of the cell that is given.", "The remaining notes are on the crystal's structure and ground state.", "The gap in r²SCAN is typically 20 to 30% too narrow, by our tests."], "caution": "Some of these results are doubtful; see the notes after them.", "values": {"electron_frohlich_coupling": null, "electron_polaron_binding_meV": null, "electron_polaron_mass_m_e": null, "hole_frohlich_coupling": 0.577, "hole_polaron_binding_meV": 24, "hole_polaron_mass_m_e": 4.5, "mean_longitudinal_polar_phonon_meV": 42}, "structure": {"cell": {"a": 8.86, "c": 5.655}, "sites": [["Nb", "8g", 0.098, 0.2004, 0.2522], ["Co", "2a", 0, 0, 0], ["Co", "8g", 0.106, 0.7093, 0.4871], ["As", "2c", 0, 0.5, 0.25], ["As", "8g", 0.0944, 0.2127, 0.7516]], "relaxed_in": "r²SCAN", "starting_structure": "a calculated one from the Open Quantum Materials Database"}, "ground_state": {"method": "r²SCAN", "program": "dft", "energy_above_hull_meV_per_atom": 0, "magnetic_order": "none"}, "notes_on_the_results": {"notes": ["ε∞ is 19.05 and ε₀ is 27.7, and 1/ε∞ − 1/ε₀, as a mean over directions, is 0.0163. The longitudinal polar modes that screen most lie at about 43 meV.", "Electrons, at the zone-boundary point k = (1, 0, 0): the conductivity mass is 1.6, and α uses ⟨√m⟩² = 2.0. Summed over the polar modes, α is 0.42, and with a mean phonon of 42 meV the length √(ħ/2mω) is 6.7 Å. The polaron is bound by 17.7 meV, and its mass is 1.7. With the band's anisotropy, the coupling adds to the polaron's mass, to first order, as α = 0.48 would in a round band. By direction and band, the masses run from about 1.3 to 7.7 or more, so one mass stands for them only roughly. The conductivity mass and the polaron's mass are unsure, since they depend on how the band is interpolated and averaged between the calculated directions. None of these numbers for the electrons counts as a value, since their band is so far from a parabola that the conductivity mass may be far too light, and since in r²SCAN another valley at a point near k = (0.56, 0.42, 0), or a flat stretch of the band, lies within 0.05 eV of their edge, and the model leaves that out.", "Holes, at a point near k = (0, 0, 0.6): the conductivity mass is 3.9, and α uses ⟨√m⟩² = 3.8. Summed over the polar modes, α is 0.58, and with a mean phonon of 42 meV the length √(ħ/2mω) is 4.8 Å. The polaron is bound by 24.5 meV, and its mass is 4.5. With the band's anisotropy, the coupling adds to the polaron's mass, to first order, as α = 0.77 would in a round band. By direction and band, the masses run from about 1.4 to 13 or more, so one mass stands for them only roughly. So heavy a carrier, with so short a length, may really be a small polaron, which this model doesn't describe. Many carriers would lie further from the edge than the band was followed, so the conductivity mass and the polaron's mass are rough.", "Each band within 0.12 eV of an edge is calculated out to 0.4 Å⁻¹ from it, and interpolated smoothly between the calculated directions. The conductivity mass is from the carriers' mean squared speed in those bands, by Boltzmann's weights. Their kT is set to two fifths of the phonons' energy, so that a parabolic band's current would be carried at that energy.", "For the coupling and the range of masses, a band is taken as a parabola in each direction, which understates α and the polaron's mass where it flattens further out. Where it doesn't reach the phonons' energy, the parabola is fitted where it comes nearest to that, and is rough. In the coupling, a split-off band counts by its Boltzmann factor at 300 K, or is left out if it's over 0.04 eV away and flat in some direction. A polaron's mass is the conductivity mass times the factor that Feynman's whole solution gives for the ellipsoid that best fits its band.", "With so narrow a calculated gap, ε∞ and a light band's mass can be far off, and the polarons' values with them."]}, "run_times": {"this_property": ["r²SCAN DFPT Γ-point phonons, permittivity and Born charges with their ground state (14 atoms, 96 k-points, further k-points of its own for the field's response): 3.1 min on 16 vCPUs (Intel Xeon).", "r²SCAN single point with band energies, 4 runs (14 atoms, 45 k-points): from 21 s (bands at 6 k-points) to 54 s (bands at 49 k-points) on 4 vCPUs (Intel Xeon), summing to 2.2 min.", "r²SCAN single point with band energies (14 atoms, 45 k-points, bands at 98 k-points): 36 s on 16 vCPUs (Intel Xeon).", "Together these used 67 vCPU-minutes."]}}